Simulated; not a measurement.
{"material": "amorphous SiO₂/largely crystalline HfO₂ with an oxide layer of 75% Zr and 25% Nd", "family": "dipole layers between amorphous silica and largely crystalline hafnia", "design": {"dopant": "Zr", "codopant": "Nd", "share": 25}, "added_cations_1e14_per_cm2": {"Nd": 1.81, "Zr": 5.44}, "method": "Learned potentials made this structure. NEP89 quenched the two films, and PET-MAD relaxed them, and then, with every mass set to 25 u, melted the middle of the stack at 5000 K, held it at 3200 K for 4.5 ps, cooled it to 1400 K in 9 ps and then to 100 K, and relaxed it. r²SCAN in our DFT code at 500 eV (PAW, Γ point, dipole correction) then relaxed it for up to 12 steps, towards 0.12 eV/Å. Atoms tagged 0 stayed where the potentials put them, and those tagged 2 moved as one body. The undoped stacks' and crystalline oxides' values were calculated beforehand in our DFT code, with the same PAW files. A threshold shift is the vacuum step of a blank, which is the same stack with a layer of HfO₂, less this stack's. The learned potential is poor for open 4f shells, so it melted La in place of Nd, and only the DFT relaxation tells the two apart. There Nd is trivalent, with its 4f electrons held in the core, so their levels are left out of the gap.", "check_against_measurements": "This method missed its check: for six elements, differences between mean shifts were 0.32 V off, where 0.25 was allowed and predicting no change gives 0.44. That supports a large change's direction, and not its size. The other quantities are unchecked. No measured shift was compared for Nd. No measured shift was compared for Zr.", "limits": "There is no silicon channel, gate metal or fixed charge, and the layer was put at the interface by hand. The potentials have no explicit long-range electrostatics. PET-MAD's energies favour large dipoles more than r²SCAN's do, so it probably exaggerates differences between layers. The slab's free faces can set its gap. The melt's height is fixed by an assumed volume for each oxide, which the added thickness mostly repeats.", "note": "This is one small glass. Its step scatters from glass to glass by 0.6 to 1.2 V, depending on the layer, so only the mean of many is a prediction. A state's shares are as our DFT code divides it among the atoms, and another division would give other shares.", "caution": "Some of these results are doubtful; see the notes after them.", "zero_of_the_shifts": "The blank only adds HfO₂ to HfO₂, which should shift nothing, yet its vacuum step lies 0.26 ± 0.05 V from that of the stack with no layer, for an unknown cause. So the zero of these shifts is unsure by about that much, and those from the blank were mostly more negative than the measured ones. This layer's mean shift is negative from the blank and positive from the stack with no layer, so the calculation doesn't show which way it moves a threshold.", "threshold_shift_of_all_cells_V": {"mean": -0.208, "standard_error": 0.073, "cells": 128, "mean_from_the_stack_with_no_layer": 0.056}, "r2SCAN": {"vacuum_step_hafnia_less_silica_eV": -1.837, "slab_gap_eV": 3.934, "highest_filled_state_shares": {"Si": 0.0, "O": 0.94, "Hf": 0.05, "Zr": 0.01, "Nd": 0.0}, "lowest_empty_state_shares": {"Si": 0.0, "O": 0.42, "Hf": 0.56, "Zr": 0.02, "Nd": 0.0}, "threshold_shift_V": -0.255, "largest_force_left_eV_per_angstrom": 0.087, "dopants": {"Nd": {"effective_coordination_number": 6.33, "oxygen_bond_angstrom": 2.478, "share_of_its_oxygens_on_Si": 0.38, "share_of_its_oxygens_on_Hf": 0.56}, "Zr": {"effective_coordination_number": 5.32, "oxygen_bond_angstrom": 2.08, "share_of_its_oxygens_on_Si": 0.44, "share_of_its_oxygens_on_Hf": 0.4}}, "Si_O_Si_bridges": 41, "oxygens_on_one_Si": 14, "O_O_bonds": 0}, "structure_from_the_learned_potentials": {"cell_angstrom": [10.5, 10.5, 29.0], "elements": "Si O Si Si Si O O O O Si O O Si O O O O O Si O O Si O O Si Si O Si O Si O O O O Si O O Si O Si O O O Si Si O Si Si Si O Si O O O Si O O O O O O O O Si O O O O O Si O O O Hf Hf Hf Hf Hf Hf O Hf O Hf O O O O O Hf Hf O O O O Hf O O O Hf O O O O O Hf O O O O Hf Hf Hf Hf O O O O O O O O Hf O Hf O O O Hf O O O O Hf O O O O Hf O Hf O O Hf O O Zr O Zr O O O O O O O Zr O O O O O Nd Zr O Zr Zr Nd", "tags": "11110110001110111110001100100110001001000111100100111100011001000011011112122121111121212221122221111212121121221211221111211221112211222222122211111111111111111111111", "positions_angstrom": [[9.307, 8.677, 11.794], [9.228, 10.275, 11.851], [5.657, 9.122, 11.058], [2.176, 7.067, 9.376], [8.864, 7.868, 6.275], [0.414, 1.783, 11.927], [1.181, 5.813, 9.637], [5.533, 2.681, 6.613], [7.373, 4.471, 5.973], [2.384, 2.802, 8.828], [2.592, 9.009, 13.226], [9.396, 4.393, 10.196], [4.85, 3.345, 11.037], [10.433, 10.126, 8.504], [4.505, 9.986, 10.305], [9.044, 1.316, 9.784], [9.054, 8.053, 10.308], [2.994, 1.49, 9.543], [7.83, 7.6, 9.334], [9.747, 3.645, 5.324], [7.304, 3.575, 8.417], [9.928, 2.061, 5.704], [5.252, 7.966, 12.132], [0.266, 8.189, 12.26], [4.35, 5.27, 8.733], [6.373, 3.944, 7.123], [2.383, 7.786, 10.825], [0.784, 9.171, 7.492], [3.167, 4.187, 8.614], [1.213, 6.008, 14.564], [0.952, 4.468, 11.861], [6.188, 0.344, 5.594], [8.029, 0.079, 7.439], [1.421, 7.861, 8.177], [0.518, 4.503, 10.321], [2.064, 2.247, 7.365], [4.922, 0.519, 7.947], [7.478, 3.432, 12.843], [10.311, 8.581, 6.354], [8.949, 4.845, 6.106], [3.718, 6.763, 8.812], [2.027, 6.522, 13.259], [8.242, 8.033, 12.878], [8.426, 4.674, 8.941], [4.479, 0.862, 9.468], [1.906, 10.106, 6.808], [2.13, 1.106, 6.232], [9.448, 1.319, 11.391], [5.07, 1.144, 6.446], [5.334, 5.141, 7.464], [3.078, 9.199, 14.782], [1.918, 8.763, 15.894], [6.333, 10.15, 12.156], [7.587, 5.994, 9.4], [7.746, 10.481, 5.834], [3.649, 1.097, 5.648], [9.071, 6.394, 5.6], [4.941, 4.743, 10.185], [5.349, 2.079, 10.113], [9.815, 1.931, 7.333], [0.899, 1.515, 5.233], [6.944, 2.944, 14.323], [9.45, 4.824, 7.662], [9.256, 0.728, 8.272], [8.181, 7.773, 7.76], [7.981, 8.925, 5.394], [10.403, 6.922, 14.818], [8.379, 2.302, 12.147], [8.751, 1.072, 5.116], [1.841, 7.868, 12.35], [6.565, 8.47, 9.851], [1.03, 3.175, 9.575], [0.655, 0.785, 17.773], [7.098, 9.13, 23.454], [7.172, 4.996, 19.738], [8.848, 6.546, 22.355], [5.346, 1.294, 22.353], [3.557, 4.925, 19.776], [5.346, 6.544, 22.356], [4.549, 8.558, 15.002], [5.517, 2.374, 18.638], [6.769, 0.867, 17.969], [3.574, 4.139, 16.35], [9.651, 10.02, 15.612], [1.845, 10.425, 23.824], [8.917, 0.99, 20.096], [0.101, 5.137, 21.876], [0.074, 6.178, 18.172], [0.098, 9.133, 23.455], [1.846, 6.544, 22.36], [0.094, 10.387, 21.871], [7.848, 9.064, 17.628], [3.59, 3.063, 18.47], [3.595, 10.382, 21.869], [0.098, 3.881, 23.457], [7.098, 2.407, 22.065], [1.845, 2.731, 23.88], [6.998, 3.648, 18.14], [9.044, 7.643, 18.593], [2.978, 0.33, 14.977], [8.907, 6.374, 20.24], [8.848, 7.982, 23.882], [5.69, 8.938, 19.496], [5.346, 10.423, 23.826], [7.172, 10.279, 19.66], [0.098, 7.663, 22.065], [0.669, 4.462, 14.423], [5.016, 6.555, 20.197], [8.845, 10.423, 23.83], [3.939, 8.294, 20.034], [8.848, 1.295, 22.355], [3.598, 9.13, 23.453], [10.493, 10.334, 19.709], [1.847, 7.984, 23.884], [7.373, 6.384, 18.212], [3.279, 3.43, 14.478], [7.099, 10.38, 21.869], [3.596, 7.657, 22.068], [1.821, 3.152, 16.706], [0.43, 8.672, 18.473], [1.623, 1.044, 20.163], [1.617, 2.46, 18.631], [0.097, 2.415, 22.062], [0.922, 0.223, 15.874], [10.383, 3.435, 18.202], [7.098, 7.657, 22.066], [8.844, 5.173, 23.827], [1.824, 7.218, 17.638], [8.847, 9.003, 20.03], [2.278, 6.768, 20.086], [5.347, 2.731, 23.879], [3.593, 5.13, 21.873], [10.325, 4.821, 19.743], [1.711, 3.998, 19.998], [7.095, 5.131, 21.871], [3.596, 2.408, 22.066], [5.345, 5.172, 23.829], [3.596, 3.879, 23.457], [8.849, 2.732, 23.882], [1.844, 1.296, 22.351], [3.415, 8.364, 18.158], [5.347, 7.982, 23.88], [7.097, 3.879, 23.455], [1.847, 5.174, 23.836], [5.418, 5.237, 16.116], [10.266, 3.365, 16.093], [8.61, 2.196, 16.268], [6.949, 3.904, 16.16], [3.51, 2.932, 11.9], [5.59, 1.151, 20.217], [8.719, 4.86, 15.76], [6.567, 10.437, 14.915], [6.001, 3.467, 12.168], [0.575, 1.902, 14.794], [3.366, 5.68, 17.924], [6.294, 8.74, 13.7], [8.128, 4.895, 12.996], [8.688, 3.861, 20.135], [7.078, 7.356, 15.092], [5.127, 2.64, 16.423], [5.379, 3.988, 19.99], [5.662, 7.466, 17.08], [7.932, 0.246, 16.312], [2.163, 6.01, 15.887], [8.593, 6.372, 14.258], [1.59, 3.033, 13.034], [4.864, 1.765, 14.052]]}, "structure_after_r2SCAN": {"cell_angstrom": [10.5, 10.5, 29.0], "elements": "Si O Si Si Si O O O O Si O O Si O O O O O Si O O Si O O Si Si O Si O Si O O O O Si O O Si O Si O O O Si Si O Si Si Si O Si O O O Si O O O O O O O O Si O O O O O Si O O O Hf Hf Hf Hf Hf Hf O Hf O Hf O O O O O Hf Hf O O O O Hf O O O Hf O O O O O Hf O O O O Hf Hf Hf Hf O O O O O O O O Hf O Hf O O O Hf O O O O Hf O O O O Hf O Hf O O Hf O O Zr O Zr O O O O O O O Zr O O O O O Nd Zr O Zr Zr Nd", "tags": "11110110001110111110001100100110001001000111100100111100011001000011011112122121111121212221122221111212121121221211221111211221112211222222122211111111111111111111111", "positions_angstrom": [[9.444, 8.655, 11.718], [9.311, 10.244, 11.799], [5.707, 9.161, 11.033], [2.189, 7.075, 9.354], [8.864, 7.868, 6.275], [0.61, 1.659, 11.802], [1.199, 5.836, 9.682], [5.533, 2.681, 6.613], [7.373, 4.471, 5.973], [2.384, 2.802, 8.828], [2.769, 8.955, 13.155], [9.403, 4.418, 10.192], [4.973, 3.328, 10.966], [10.433, 10.126, 8.504], [4.53, 9.995, 10.297], [9.063, 1.316, 9.77], [9.164, 8.017, 10.249], [3.007, 1.5, 9.554], [7.878, 7.607, 9.332], [9.747, 3.645, 5.324], [7.304, 3.575, 8.417], [9.928, 2.061, 5.704], [5.391, 7.94, 12.064], [0.394, 8.18, 12.222], [4.35, 5.27, 8.733], [6.373, 3.944, 7.123], [2.464, 7.869, 10.739], [0.784, 9.171, 7.492], [3.167, 4.187, 8.614], [1.474, 5.936, 14.416], [0.996, 4.377, 11.827], [6.188, 0.344, 5.594], [8.029, 0.079, 7.439], [1.421, 7.861, 8.177], [0.528, 4.498, 10.306], [2.064, 2.247, 7.365], [4.922, 0.519, 7.947], [7.644, 3.409, 12.731], [10.311, 8.581, 6.354], [8.949, 4.845, 6.106], [3.718, 6.763, 8.812], [2.204, 6.456, 13.065], [8.384, 7.991, 12.783], [8.425, 4.684, 8.938], [4.487, 0.867, 9.455], [1.906, 10.106, 6.808], [2.13, 1.106, 6.232], [9.605, 1.276, 11.329], [5.07, 1.144, 6.446], [5.334, 5.141, 7.464], [3.36, 9.107, 14.673], [2.195, 8.694, 15.772], [6.314, 10.199, 12.172], [7.588, 6.007, 9.407], [7.746, 10.481, 5.834], [3.649, 1.097, 5.648], [9.071, 6.394, 5.6], [4.996, 4.745, 10.16], [5.418, 2.072, 10.018], [9.815, 1.931, 7.333], [0.899, 1.515, 5.233], [7.161, 2.85, 14.191], [9.45, 4.824, 7.662], [9.256, 0.728, 8.272], [8.181, 7.773, 7.76], [7.981, 8.925, 5.394], [10.668, 6.848, 14.708], [8.612, 2.312, 12.101], [8.751, 1.072, 5.116], [1.973, 7.858, 12.268], [6.67, 8.556, 9.849], [1.004, 3.188, 9.512], [0.959, 0.765, 17.561], [7.487, 9.106, 23.21], [7.554, 4.933, 19.507], [9.237, 6.522, 22.111], [5.734, 1.27, 22.109], [3.932, 4.878, 19.547], [5.735, 6.52, 22.112], [4.783, 8.385, 14.909], [5.862, 2.324, 18.428], [7.125, 0.825, 17.754], [3.902, 4.078, 16.137], [9.962, 9.946, 15.412], [2.234, 10.401, 23.58], [9.285, 0.959, 19.858], [0.49, 5.114, 21.632], [0.434, 6.143, 17.927], [0.486, 9.109, 23.211], [2.235, 6.52, 22.116], [0.482, 10.363, 21.627], [8.164, 9.004, 17.414], [3.939, 3.03, 18.292], [3.983, 10.358, 21.625], [0.486, 3.857, 23.213], [7.486, 2.384, 21.821], [2.233, 2.707, 23.636], [7.378, 3.554, 17.946], [9.402, 7.607, 18.356], [3.347, 0.234, 14.861], [9.288, 6.35, 19.999], [9.237, 7.958, 23.638], [6.055, 8.896, 19.274], [5.735, 10.399, 23.582], [7.536, 10.229, 19.43], [0.486, 7.639, 21.821], [0.962, 4.386, 14.319], [5.38, 6.523, 19.941], [9.233, 10.4, 23.586], [4.304, 8.269, 19.804], [9.237, 1.271, 22.111], [3.986, 9.107, 23.209], [10.85, 10.3, 19.481], [2.235, 7.96, 23.64], [7.749, 6.314, 17.991], [3.581, 3.348, 14.318], [7.487, 10.357, 21.625], [3.985, 7.633, 21.824], [2.158, 3.09, 16.527], [0.796, 8.639, 18.268], [2.009, 0.987, 19.928], [1.978, 2.431, 18.44], [0.485, 2.391, 21.818], [1.219, 0.146, 15.697], [10.727, 3.393, 18.015], [7.486, 7.633, 21.822], [9.232, 5.149, 23.583], [2.18, 7.173, 17.427], [9.205, 8.968, 19.79], [2.64, 6.745, 19.871], [5.736, 2.707, 23.635], [3.982, 5.106, 21.629], [10.704, 4.804, 19.514], [2.077, 3.975, 19.785], [7.483, 5.107, 21.627], [3.984, 2.384, 21.822], [5.733, 5.148, 23.585], [3.984, 3.855, 23.213], [9.237, 2.708, 23.638], [2.233, 1.272, 22.107], [3.812, 8.3, 17.923], [5.736, 7.958, 23.636], [7.486, 3.855, 23.211], [2.235, 5.15, 23.592], [5.748, 5.172, 15.968], [10.581, 3.283, 15.943], [8.931, 2.118, 16.048], [7.269, 3.842, 15.983], [3.64, 2.888, 11.799], [5.959, 1.102, 19.994], [9.027, 4.783, 15.585], [6.766, 10.358, 14.804], [6.162, 3.392, 12.062], [0.911, 1.825, 14.628], [3.723, 5.654, 17.709], [6.476, 8.658, 13.62], [8.227, 4.897, 12.902], [9.083, 3.836, 19.94], [7.346, 7.311, 15.016], [5.438, 2.565, 16.246], [5.752, 3.948, 19.768], [5.979, 7.356, 16.955], [8.227, 0.18, 16.1], [2.497, 5.96, 15.677], [8.838, 6.339, 14.149], [1.801, 2.929, 12.9], [5.14, 1.657, 13.955]]}, "notes_on_the_results": {"known_limit": "Where our DFT code holds a lanthanide's 4f shell in the core, it uses pslibrary's PAW files with an added f projector. That projector was set by agreement with VASP, so a repeat in VASP isn't wholly independent. "}, "run_times": ["melt and quench of 2 cells with the learned potential PET-MAD, 64 runs (167 atoms): 2,151 to 5,577 s each on 4 vCPUs (AMD EPYC, Intel Xeon).", "r²SCAN relaxation in our DFT code, 128 runs (167 atoms): 138 to 775 s each on 16 vCPUs (AMD EPYC, Intel Xeon).", "HSE06 single point in our DFT code, 4 runs (167 atoms): 468 to 963 s each on 16 vCPUs (AMD EPYC, Intel Xeon)."]}